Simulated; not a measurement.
{"formula": "Cu2InAlSe4", "space_group": "I-42m", "property": "point defect", "of": {"defect": "N on Se's site"}, "method": {"name": "r²SCAN supercell at one k-point, searched from several starting structures in PBEsol, corrected for its size, and set against HSE06's band edges", "program": "VASP 6.6.1, with our DFT code for the band edges and the permittivity, and pydefect 0.10.1 for the correction", "known_error": "Twenty-four acceptors' levels were 0.26 eV from measured ones on average, and mostly too deep; formation energies were 0.5 eV off for Schottky and Frenkel pairs, nearly all in halides, and a like calculation of neutral oxygen vacancies was 0.8 eV off."}, "notes": ["Charges from +1 to −1 were calculated, in a supercell of 48 atoms whose images lie 10.6 Å apart. There, at one mean-value k-point, away from Γ, VASP relaxed eight defect structures with PBEsol, and then, with r²SCAN, the best at each charge that the defect held. A relaxation stops, often at its first step in the second functional, once it is predicted to gain under 4 meV more in the first or 8 meV in the second, and that gain is counted. One that runs out of steps may have up to 50 meV left. The size correction (after Kumagai and Oba) uses a static permittivity of 9.9 to 10.8 by axis, from our DFT code's perturbation theory with r²SCAN. That functional gives this crystal a direct gap of only 0.43 eV, so the permittivity is a rough one, from a coarse k-mesh that avoids the points of high symmetry.", "N₂ is taken as no richer than at 1000 K and 1 bar, and all else is at 0 K.", "Only the nearest neighbours are listed, so longer bonds may be left out.", "The remaining notes are on the crystal's structure and ground state.", "r²SCAN puts Cu's and Ag's filled d levels too high, so such a compound's gap is typically 0.6 to 1.1 eV too narrow, and can close."], "caution": "Some of these results are doubtful; see the notes after them.", "structure": {"cell": {"a": 5.694, "c": 11.354}, "sites": [["Cu", "4d", 0, 0.5, 0.25], ["In", "2a", 0, 0, 0], ["Al", "2b", 0, 0, 0.5], ["Se", "8i", 0.2341, 0.2341, 0.3673]], "relaxed_in": "r²SCAN", "starting_structure": "a calculated one from the Alexandria database"}, "values": {"host_band_gap_eV": 1.18, "stable_charges": [0, -1], "transition_levels": [{"charges": "0/-1", "above_valence_band_eV": 0.08, "below_conduction_band_eV": 1.1, "kind": "shallow acceptor"}], "formation_energy_with_fermi_level_at_valence_band_top_eV": {"0": 3.12, "-1": 3.19}, "formation_energy_with_fermi_level_in_mid_gap_eV": 2.61, "growth_for_these_energies": {"favours_the_defect": "most", "chemical_potentials_from_elements_at_0_K_eV": {"N": -1.03, "Se": -0.33}, "in_equilibrium_with": ["the phases into which the crystal would decompose, in its place", "solid CuAlSe₂ from the Materials Project", "solid CuInSe₂ from the Materials Project", "solid AlN from the Materials Project", "solid Cu₂InSe₃ from OQMD"]}}, "ground_state": {"method": "r²SCAN", "program": "our DFT code", "energy_above_hull_meV_per_atom": 5, "magnetic_order": "none"}, "notes_on_the_results": {"notes": ["Aligned by the mean electrostatic potential, HSE06's valence-band top lies 0.65 eV below r²SCAN's, and its conduction-band bottom 0.09 eV above r²SCAN's, whose gap is 0.44 eV with the supercell's settings. Unless it is said below, a deep level stays put while those edges move, so its depth changes by that edge's shift.", "The level (0/−1) is shallow: no deeper state of its hole was found by a search that began in PBEsol, and a hydrogen-like model with a calculated band mass of 0.65 free-electron masses binds it by roughly 0.08 eV.", "At a charge of −1, it has 1 Al at 1.83 Å, 2 Cu at 1.96 Å and 1 In at 2.15 Å, where Se had 1 Al at 2.41 Å, 2 Cu at 2.42 Å and 1 In at 2.62 Å, and lies 0.3 Å off the site.", "These energies put the crystal 5 meV per atom above its competing phases of other formulas, which is within the functional's error, so it is taken as level with them, which narrows the chemical potentials' range or fixes them.", "Another form of this crystal is 1 meV per atom lower, so this one may be unstable to a distortion that this supercell can't hold."]}, "run_times": {"this_property": ["Our DFT code, r²SCAN single point (8 atoms, 75 k-points): 9 s on 4 vCPUs (Intel Xeon).", "Our DFT code, HSE06 single point with band energies (8 atoms, 75 k-points, bands at 1 k-point): 45 s on 16 vCPUs (Intel Xeon).", "Our DFT code, r²SCAN single point with band energies (8 atoms, 5×5×5 k-mesh, bands at 4 k-points): 9 s on 4 vCPUs (Intel Xeon).", "Our DFT code, r²SCAN DFPT permittivity and Born charges with their ground state (8 atoms, 75 k-points): 17 min on 4 vCPUs (Intel Xeon).", "Our DFT code, r²SCAN DFPT Γ-point phonons with their ground state (8 atoms, 75 k-points): 16 min on 16 vCPUs (Intel Xeon).", "pydefect, finite-size charge corrections, 7 runs: 2 to 3 s each on 4 vCPUs (Intel Xeon), summing to 15 s.", "Its runs, timed or not, include those on the perfect crystal, and any on an element, but not those behind its hull of competing phases."]}}